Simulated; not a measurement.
{"formula": "KInS2", "space_group": "C2/c", "property": "relaxed structure and ground state", "method": {"name": "r²SCAN", "program": "ABINIT 10.8.3", "in_general": "The crystal is relaxed with density functional theory in ABINIT, a plane-wave PAW code, using r²SCAN, a meta-GGA functional, with spin. DFT starts from a learned potential's guess (PET-MAD or PET-OMat) where that lies near the starting structure, and from the starting structure too where the guess goes far. A few collinear magnetic orders are tried wherever a moment survives, and the relaxation keeps the starting symmetry unless such an order lowers it. All this is at 0 K, for perfectly ordered crystals, without zero-point energy, spin–orbit coupling, a Hubbard U or long-range dispersion forces. ABINIT's PAW files are the JTH set, which was made with PBE."}, "structure": {"cell": {"a": 11.089, "b": 11.087, "c": 15.086, "beta": 100.65}, "sites": [["K", "8f", 0.0344, 0.1882, 0.3827], ["K", "8f", 0.2168, 0.4386, 0.1185], ["In", "8f", 0.1004, 0.1882, 0.6549], ["In", "8f", 0.1479, 0.4364, 0.8455], ["S", "4e", 0, 0.4289, 0.25], ["S", "4e", 0, 0.9467, 0.25], ["S", "8f", 0.0486, 0.3129, 0.9471], ["S", "8f", 0.2019, 0.0634, 0.5547], ["S", "8f", 0.241, 0.188, 0.2493]], "relaxed_in": "r²SCAN", "starting_structure": "a measured one from the Crystallography Open Database", "before_relaxation": {"space_group": "C2/c", "cell": {"a": 11.003, "b": 10.995, "c": 15.021, "beta": 100.6}, "sites": [["K", "8f", 0.0342, 0.1874, 0.384], ["K", "8f", 0.2168, 0.4382, 0.1165], ["In", "8f", 0.1004, 0.1885, 0.6552], ["In", "8f", 0.1478, 0.4361, 0.8448], ["S", "4e", 0, 0.4284, 0.25], ["S", "4e", 0, 0.9487, 0.25], ["S", "8f", 0.0485, 0.3129, 0.9464], ["S", "8f", 0.2017, 0.0643, 0.5557], ["S", "8f", 0.2403, 0.1879, 0.2494]]}}, "values": {"volume_Å3_per_atom": 28.48, "density_g_per_cm3": 3.18, "formation_energy_eV_per_atom": -1.169, "band_gap_eV": 2.63, "least_direct_gap_eV": 2.63, "magnetic_order": "none"}, "measured": ["Measured at an unlisted temperature: a = 11.003 Å, b = 10.995 Å, c = 15.021 Å and β = 100.60° (Eisenmann and Hofmann, Zeitschrift für Kristallographie 195, 318, 1991; COD 8104474). The relaxed volume is 2.0% larger. In the measured cell, the relaxed fractional coordinates put every atom within 0.03 Å of its measured place."], "notes_on_the_results": {"notes": ["Relaxed KInS₂: space group C2/c, 32 atoms in the primitive cell, 28.48 Å³ per atom, 3.18 g/cm³", "Neighbours: K1 has 6 S (1 at 3.20, 1 at 3.21 and 4 at 3.32 Å) [distorted KS₆ trigonal prism]. K2 has 6 S (1 at 3.21, 1 at 3.23 and 4 at 3.39 Å) [distorted KS₆ trigonal prism; 2 more S at 4.02 to 4.06 Å]. In1 and In2 have 4 S at 2.46 to 2.48 Å [InS₄ tetrahedron, angles 105 to 112°]. S1, S2 and S5 have 2 In at 2.47 to 2.48 Å (106° apart) and 4 K at 3.32 to 3.39 Å. S3 and S4 have 2 In at 2.46 to 2.47 Å (104 to 106° apart) and 2 K at 3.20 to 3.23 Å. The shortest In–In distance is 3.89 Å, K–In 3.90 Å and K–K 3.91 Å.", "Formation energy: −1.169 eV per atom, from bcc K (space group Im-3m), fcc In (space group Fm-3m) and orthorhombic S₈ (space group Fddd).", "Magnetism: no moments survive from a start with parallel spins.", "Band gap (r²SCAN): 2.63 eV, direct, at Γ. The valence bands are as high at a point near k = (0.12, 0.13, −0.04), to within 0.01 eV. Here k is in the reciprocal axes of the conventional cell."]}, "run_times": {"this_calculation": ["The learned potential PET-MAD, first guess at the structure, which DFT may not use (32 atoms): 13 s on 4 vCPUs (AMD EPYC).", "ABINIT, r²SCAN single point, 2 runs (32 atoms): 15 min (9 k-points, spin-polarised, light settings) and 17 min (24 k-points) on 16 vCPUs (AMD EPYC).", "The learned potential PET-OMat, finite-difference Hessian to precondition DFT's relaxation (32 atoms): 12 s on 4 vCPUs (Intel Xeon).", "ABINIT, r²SCAN relaxation (32 atoms, 9 k-points, 3 steps): 27 min on 16 vCPUs (AMD EPYC).", "ABINIT, r²SCAN single point with band energies (32 atoms, 12 k-points, bands at 78 k-points): 39 min on 16 vCPUs (AMD EPYC).", "Together these used 26 vCPU-hours."]}}